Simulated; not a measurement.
{"material": "amorphous Bi₁₆Nb₁₅Te₆₉ oxide", "nominal_atomic_percent": {"Bi": 5.34, "Nb": 5.01, "O": 66.61, "Te": 23.04}, "how_its_cells_were_made": "The learned potential PET-MAD-S 1.6 cooled 6 melts of about 98 atoms (starting temperature 2700 to 3200 K) at 60 to 70 K/ps, with its pressure corrected to DFT's, to 45% of their starting temperature, and then to 300 K in a few ps. VASP, in r²SCAN+rVV10 without spin, then relaxed each glass's atoms and volume at 0 K. Springs kept the hot anions from pairing. So fast a quench leaves more disorder than a real glass has, and the composition may really crystallise or unmix.", "cell": "Number 5 of 6. One cell's values scatter about the glass's.", "atoms_in_the_cell": {"Bi": 6, "Nb": 4, "O": 65, "Te": 23}, "structure": {"method": "A learned potential's quench, last relaxed in r²SCAN+rVV10 by our DFT code.", "cubic_cell_side_angstrom": 11.643, "positions_angstrom": {"Bi": [[9.45, 1.56, 11.05], [5.3, 9.19, 4.57], [6.96, 1.43, 4.87], [1.36, 6.6, 10.57], [2.63, 6.78, 3.27], [0.03, 6.89, 6.45]], "Nb": [[4.53, 5.18, 10.99], [9.48, 3.6, 6.31], [10.21, 3.26, 3.11], [10.0, 9.14, 8.77]], "O": [[6.03, 4.95, 2.81], [2.7, 9.15, 4.45], [8.94, 3.45, 10.22], [7.75, 3.93, 6.91], [5.15, 4.79, 7.18], [0.61, 9.3, 6.53], [2.28, 7.63, 1.05], [7.44, 4.97, 0.45], [9.82, 10.87, 1.44], [8.59, 6.15, 9.72], [0.06, 8.15, 8.8], [0.96, 5.64, 4.53], [9.26, 10.47, 7.34], [5.31, 1.73, 3.32], [6.12, 11.22, 5.71], [10.72, 3.02, 7.86], [8.8, 3.32, 4.43], [0.28, 0.19, 0.02], [7.99, 0.37, 3.27], [2.82, 4.86, 2.29], [7.05, 8.71, 3.34], [11.05, 7.74, 4.48], [7.37, 1.29, 11.48], [5.01, 6.53, 0.39], [2.17, 0.6, 9.25], [2.61, 10.83, 6.79], [7.76, 8.65, 8.56], [9.34, 8.93, 10.52], [5.79, 4.99, 9.62], [7.01, 10.37, 10.49], [2.37, 8.97, 10.43], [9.01, 0.96, 9.02], [0.3, 10.61, 2.82], [5.41, 2.19, 6.73], [10.55, 1.31, 3.28], [10.05, 5.31, 3.1], [5.9, 6.77, 5.44], [2.22, 10.44, 1.09], [2.62, 4.71, 11.15], [9.06, 1.45, 6.33], [9.51, 3.09, 1.46], [5.04, 9.27, 7.29], [8.46, 6.71, 4.85], [2.71, 8.08, 7.76], [5.03, 0.08, 8.41], [1.35, 4.47, 6.78], [0.51, 3.55, 2.85], [7.36, 9.01, 6.07], [4.94, 0.14, 0.49], [0.42, 5.41, 0.73], [3.64, 5.42, 4.88], [6.31, 8.89, 0.78], [11.05, 10.64, 9.1], [10.12, 5.3, 6.39], [4.94, 10.61, 2.9], [11.25, 3.17, 5.13], [5.02, 3.64, 0.49], [0.46, 2.46, 10.46], [3.46, 6.4, 9.64], [4.68, 7.67, 2.83], [3.09, 0.35, 4.43], [4.24, 2.77, 8.94], [5.24, 8.42, 9.81], [9.73, 7.87, 7.1], [0.31, 5.15, 9.16]], "Te": [[6.4, 7.48, 2.04], [3.98, 0.54, 2.68], [0.82, 3.53, 8.43], [5.42, 4.99, 5.22], [1.8, 1.22, 10.94], [4.48, 7.51, 8.32], [1.76, 10.61, 5.07], [3.35, 9.05, 0.35], [10.15, 0.48, 7.62], [1.37, 3.86, 4.89], [6.08, 3.5, 8.27], [1.58, 4.02, 1.16], [9.75, 11.27, 3.33], [3.89, 1.34, 7.68], [6.73, 11.29, 0.59], [0.18, 10.18, 1.03], [1.56, 9.63, 8.17], [6.51, 10.45, 7.46], [9.66, 7.08, 3.45], [7.93, 7.3, 6.66], [9.15, 5.09, 11.09], [7.27, 8.43, 10.45], [6.57, 3.66, 1.6]]}}, "density": {"method": "The volume that VASP's r²SCAN+rVV10 gave after the learned potential's quench.", "known_error": "It was 4% from the measured density (root mean square) in 45 oxide glasses and dense films.", "g_per_cm3": 5.89}, "thermal_conductivity": {"method": "Calculated by the harmonic theory of Allen and Feldman, in r²SCAN+rVV10 without spin, by our plane-wave PAW DFT code. That relaxed the cell's atoms again at its volume, to 0.003 eV/Å, and found its force constants by perturbation theory, at 500 eV and Γ. They were interpolated to 4×4×4 wavevectors, with the long-ranged forces of the Born charges. A mode's diffusivity sums its couplings to the others by the heat flux, and we gave that sum's delta function a Gaussian's standard deviation of 0.9 meV, which is four spacings of the lower half of the modes. The modes have Bose–Einstein statistics, and the structure is frozen at every temperature. Anharmonicity, the long free paths of sound waves, any electrons' heat and a film's interfaces are left out.", "known_error": "It usually reads low, and it failed its check on films. For about 55 bulk oxide glasses at room temperature, it gave a median 0.8 of the measured value, and 0.65 to 1.1 for eight in ten. About a quarter of those were measured as diffusivities, which we multiplied by our own heat capacities. For 19 oxide and nitride films the median was 0.8 too, but that range was 0.5 to 1.6, and it predicted the changes between one laboratory's films no better than assuming none. In–Zn and In–Ga–Zn oxides read 0.45 to 0.75, and no oxide of Hf or Zr could be checked. Other temperatures are nearly unchecked, and the cold values can be much lower still, as Si₃N₄'s was at 100 K.", "at_300_k_w_per_m_k": 0.505, "along_x_y_and_z_at_300_k_w_per_m_k": [0.477, 0.481, 0.557], "by_temperature_w_per_m_k": {"100 K": 0.286, "150 K": 0.368, "200 K": 0.428, "250 K": 0.472, "300 K": 0.505, "400 K": 0.547, "500 K": 0.57, "600 K": 0.585}}, "dielectric_response": {"method": "Perturbation theory in r²SCAN+rVV10 by our DFT code, on a shifted 2×2×2 mesh, with the ions' part from the harmonic modes at Γ. One soft mode can dominate that part in a cell.", "known_error": "These weren't themselves checked against measurements. In 356 oxide cells both constants were a median 2% above those of a method in VASP, whose static constant erred by about 25% against measured oxides. That one was 1.6 to 1.8 times too high for five of nine films with much La or Zr, and only 0.4 to 0.6 of the four highest measured constants, those of Nb₂O₅, SrTa₂O₆, LaLuO₃ and a bismuth borate.", "electronic_dielectric_constant": 4.63, "static_dielectric_constant": 26.7, "mean_born_charges_e": {"Bi": 4.64, "Nb": 5.91, "O": -2.28, "Te": 4.21}}, "run_times": ["r²SCAN+rVV10 relaxation, perturbation theory with a field and Allen–Feldman sums in our DFT code (98 atoms): 755 s on 16 vCPUs (AMD EPYC)."]}